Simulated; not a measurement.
{"formula": "KFeGaF6", "space_group": "C2/c", "property": "magnetic ground state among collinear orders", "method": {"name": "r²SCAN+U (U = 2.5 eV on Fe)", "program": "dft", "known_error": "On oxides and halides with a U in our tests, it told rightly whether a magnet has a net moment or is an antiferromagnet in 158 of 184, missed measured ordered moments by 0.3 μB on average, and gave an order to 10 of 11 that really have none. Its competing phases and elements may have used any of our builds. Put on one zero, their energies agreed within 0.13 meV per atom in nine of ten, but about one magnetic run in fifty ended in another state."}, "notes": ["The moments are spins alone, and a site's is that within a sphere whose radius is about 0.4 of its atom's shortest bond.", "The crystal's structure is within 0.1 Å of space group P-31c.", "In our tests on five chlorides and bromides, the gap in r²SCAN with a U was up to 1.5 eV too narrow. We have tested no fluoride, whose gap may be several eV too narrow.", "With a U, an order of the d orbitals can distort a crystal far more than it really does."], "caution": "Some of these results are doubtful; see the notes after them.", "values": {"magnetic_order": "ferromagnetic", "kind_of_order_is_decided_in_this_method": false, "net_moment_μB_per_formula_unit": 4.0, "magnetisation_T": 0.34, "site_moments_μB": {"Fe": 3.5}}, "structure": {"cell": {"a": 5.339, "b": 9.292, "c": 11.212, "beta": 90.04}, "sites": [["K", "4a", 0, 0, 0], ["Fe", "4e", 0, 0.3336, 0.25], ["Ga", "4e", 0, 0.667, 0.25], ["F", "8f", 0.1225, 0.4882, 0.8445], ["F", "8f", 0.1656, 0.1962, 0.8466], ["F", "8f", 0.2025, 0.1802, 0.343]], "relaxed_in": "r²SCAN+U (U = 2.5 eV on Fe)", "starting_structure": "a calculated one from the Alexandria database"}, "ground_state": {"method": "r²SCAN+U", "program": "dft", "energy_above_hull_meV_per_atom": 14}, "notes_on_the_results": {"notes": ["The lowest orders that were compared lie within 1 meV per magnetic atom of each other, so in this method the crystal would order only below about 10 K, if at all, unless other pairs of spins couple more strongly.", "The crystal's relaxation began in space group P-31c with 18 atoms in the primitive cell, and didn't keep that symmetry.", "The magnetic order is undecided, since the lowest states are too close to rank with confidence. One of them has opposed spins and no net moment, and the values are for another.", "This is the lowest state found from 11 collinear starts. The gap depends on the order: in r²SCAN+U and on the same k-points, another state, with opposed spins and no net moment, has a gap that is 0.07 eV wider.", "The electrons with a U may settle in several states, and this is the lowest that a search found in this cell. The orbitals with a U have less symmetry than the starting structure, and the atoms were free to follow."]}}